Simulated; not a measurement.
{"formula": "Ca2Ge", "space_group": "Fm-3m", "property": "point defect", "of": {"defect": "Ge vacancy"}, "method": {"name": "DD-RSH-CAM supercell at one k-point, with the atoms held where r²SCAN left them after a search in PBEsol, and corrected for its size", "program": "VASP 6.6.1, with our DFT code for the band gap and the permittivities, and pydefect 0.10.1 for the correction", "known_error": "Seven anion vacancies' levels were 0.2 eV from measured ones on average."}, "notes": ["Charges from +4 to +2 were calculated, in a supercell of 48 atoms whose images lie 12.4 Å apart. There, at one mean-value k-point, away from Γ, VASP relaxed five defect structures with PBEsol, and then, with r²SCAN, the best at each charge that the defect held. A relaxation stops, often at its first step in the second functional, once it is predicted to gain under 4 meV more in the first or 8 meV in the second, and that gain is counted. One that runs out of steps may have up to 50 meV left. The size correction (after Kumagai and Oba) uses a static permittivity of 15.9.", "A shallow level's depth isn't the hybrid's own, since the model takes its mass and permittivity from the study in r²SCAN."], "caution": "Some of these results are doubtful; see the notes after them.", "structure": {"cell": {"a": 7.172}, "sites": [["Ca", "8c", 0.25, 0.25, 0.25], ["Ge", "4a", 0, 0, 0]], "relaxed_in": "r²SCAN", "starting_structure": "a calculated one from the Materials Project"}, "values": {"host_band_gap_eV": 1.1, "stable_charges": [2, 1, 0], "further_charges_may_be_stable": true, "transition_levels": [{"charges": "+2/+1", "above_valence_band_eV": 1.0, "below_conduction_band_eV": 0.1, "kind": "shallow donor"}, {"charges": "+1/0", "above_valence_band_eV": 1.08, "below_conduction_band_eV": 0.02, "kind": "shallow donor"}]}, "ground_state": {"method": "r²SCAN", "program": "our DFT code", "energy_above_hull_meV_per_atom": 0, "magnetic_order": "none"}, "notes_on_the_results": {"notes": ["VASP then ran DD-RSH-CAM on two of the defect's structures and on the perfect cell, with the atoms held. Those are the states that were stable in r²SCAN or might become so, and the hybrid hasn't tested any other charge. The valence-band top is the perfect cell's highest level, moved by r²SCAN's step from its k-point to the true top, and the gap of 1.1 eV is DD-RSH-CAM's by our DFT code. DD-RSH-CAM's share of exact exchange falls from 100% at short range to 10% at long range, which is the inverse of the crystal's electronic permittivity, and is half way between at 0.4 Å.", "As the Fermi level rises through the gap, the defect's charge goes from +2 to +1, then 0. (+2/+1) is shallow: no supercell had that charge, and a hydrogen-like model with a calculated band mass of 0.45 free-electron masses binds it by roughly 0.098 eV. (+1/0) is shallow: no supercell had that charge, and a hydrogen-like model with a calculated band mass of 0.45 free-electron masses binds it by roughly 0.024 eV. No negative state was found to be stable in the gap.", "Counting from the valence-band top, the study from r²SCAN's energies, in HSE06's gap of 1.0 eV, has (+2/+1) shallow, about 0.098 eV from the conduction-band bottom by a hydrogen-like model; (+1/0) shallow, about 0.024 eV from the conduction-band bottom by a hydrogen-like model.", "At a charge of +2, its 8 nearest Ca (at first 3.11 Å away) move about 0.15 Å outwards.", "No run was made at a charge of +1 and 0, so a deeper state there isn't ruled out. No run was made at a negative charge, since the search stops where PBEsol shows no level of the defect's own for more electrons, so such a state isn't ruled out.", "The remaining notes are on the crystal's structure and ground state.", "At its size, the gap in r²SCAN is typically 20 to 40% too narrow, by our tests, and can be under half the real one."]}, "run_times": {"this_property": ["Our DFT code, r²SCAN DFPT permittivity and Born charges with their ground state (3 atoms, 6×6×6 k-mesh, further k-points of its own for the field's response): 22 s on 4 vCPUs (Intel Xeon).", "Our DFT code, RPA@r²SCAN dielectric matrix at one q-point with its ground state (3 atoms, 2×2×2 k-mesh, 828 empty bands, 150 eV screening cutoff): 15 s on 4 vCPUs (Intel Xeon).", "Our DFT code, DD-RSH-CAM single point (3 atoms, 6×6×6 k-mesh): 11 s on 16 vCPUs (Intel Xeon).", "Our DFT code, DD-RSH-CAM's screened stand-in single point with band energies (3 atoms, 6×6×6 k-mesh, bands at 2 k-points): 10 s on 16 vCPUs (AMD EPYC).", "Our DFT code, r²SCAN single point (3 atoms, 5×5×5 k-mesh): 4 s on 4 vCPUs (Intel Xeon).", "Our DFT code, HSE06 single point with band energies (3 atoms, 6×6×6 k-mesh, bands at 2 k-points): 12 s on 16 vCPUs (Intel Xeon).", "Our DFT code, r²SCAN single point with band energies (3 atoms, 6×6×6 k-mesh, bands at 4 k-points): 5 s on 4 vCPUs (Intel Xeon).", "Our DFT code, r²SCAN DFPT Γ-point phonons, permittivity and Born charges with their ground state (3 atoms, 6×6×6 k-mesh, further k-points of its own for the field's response): 25 s on 4 vCPUs (Intel Xeon).", "pydefect, finite-size charge corrections, 10 runs: 1 to 2 s each on 4 vCPUs, summing to 18 s.", "Its runs, timed or not, include those on the perfect crystal, and the semilocal search for the defect's structures."]}}